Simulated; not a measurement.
{"formula": "LiBa2AgP2", "space_group": "P-6m2", "property": "refractive index and optical absorption", "method": {"name": "r²SCAN+rVV10 by independent particles, moved to HSE06's gap, without excitons, local fields, phonons or spin–orbit coupling", "program": "dft", "known_error": "In our tests on 54 crystals with direct gaps over 1.2 eV, it missed the refractive index measured below the gap by 3% on average, while Abbe numbers were about a quarter too high, and absorption near the edge was often only half the measured."}, "notes": ["The onsets share the error of HSE06's gap. In our tests on 80 compounds of Cu or Ag, HSE06 missed the measured gap by 0.35 eV on average, and was usually too narrow."], "caution": "Some of these results are doubtful; see the notes after them.", "structure": {"cell": {"a": 4.489, "c": 8.775}, "sites": [["Li", "1a", 0, 0, 0], ["Ba", "2h", "1/3", "2/3", 0.2485], ["Ag", "1f", "2/3", "1/3", 0.5], ["P", "1b", 0, 0, 0.5], ["P", "1e", "2/3", "1/3", 0]], "relaxed_in": "r²SCAN+rVV10", "starting_structure": "a calculated one from the Open Quantum Materials Database"}, "values": {"refractive_index_at_long_wavelengths": 2.96, "electronic_permittivity": 8.78, "refractive_index_at_589_nm": 3.82, "refractive_index_at_589_nm_by_polarisation": {"across c": 3.94, "along c": 3.58}, "birefringence_at_long_wavelengths": 0.162, "birefringence_at_589_nm": 0.362, "abbe_number": null, "onset_of_direct_absorption_at_1_per_μm_eV": 1.65, "onset_above_band_gap_eV": 0.52, "onset_of_direct_absorption_at_10_per_μm_eV": 2.19, "direct_absorption_at_589_nm_per_μm": 8.2, "efficiency_of_an_ideal_solar_cell_0.5_μm_thick_by_direct_absorption_percent": 18.4}, "ground_state": {"method": "r²SCAN+rVV10", "program": "dft", "energy_above_hull_meV_per_atom": 1, "magnetic_order": "none"}, "notes_on_the_results": {"notes": ["Every transition is moved up by 0.34 eV, which makes the least direct gap 1.39 eV, as in HSE06. The band gap in HSE06 is 1.13 eV, and without phonons nothing is absorbed between the two.", "The transition across r²SCAN+rVV10's least direct gap, at Γ, is weak: its Kane energy 2|p|²/m is 0.04 eV, as a mean over polarisations (0.06 across c and 0.00 along c). That is summed over the 2 transitions within about 0.03 eV of the lowest. The first transition at that point whose mean Kane energy is 1 eV or more lies 0.24 eV higher.", "Some polarisation reaches 1 per μm at 1.64 eV, and at 2.00 eV all of them do, a spread of 0.36 eV. By axis, it is first reached at 1.64 eV across c and 2.00 eV along c.", "Up to 8 eV, the mean ε₂, smoothed by 0.1 eV, has peaks of 13 at 2.8 eV and 7.9 at 5.9 eV.", "Light of 589 nm lies above the direct gap, so the index there is the real part of a complex one, which we haven't tested and which can change fast with the wavelength. The mean index rises by 0.1740 from 656 to 486 nm, for an Abbe number of 16.2, which doesn't count, since the crystal absorbs at or near those wavelengths.", "Sunlight (AM1.5G) offers 43.2 mA/cm² above the band gap of 1.13 eV, of which a film 500 nm thick on a mirror, with no reflection at its front, absorbs 24.2 by direct transitions. With only the radiative loss of a perfect absorber with that gap, a film's efficiency would be 18.4%.", "The remaining notes are on the crystal's structure and ground state.", "At its size, the gap in r²SCAN+rVV10 is typically 20 to 40% too narrow, by our tests, and can be under half the real one."]}, "run_times": {"this_property": ["HSE06 single point with band energies (6 atoms, 108 k-points, bands at 2 k-points): 32 s on 16 vCPUs (Intel Xeon).", "r²SCAN+rVV10 single point with independent-particle optics (6 atoms, 256 k-points, 65 bands, k·p interpolation between the k-points): 51 s on 4 vCPUs (Intel Xeon).", "r²SCAN+rVV10 single point with independent-particle optics (6 atoms, 256 k-points, 1 k-point for the optics, 20 empty bands): 27 s on 4 vCPUs (Intel Xeon).", "Together these used 14 vCPU-minutes."]}}